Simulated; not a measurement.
{"formula": "Ge3Te4", "space_group": "C2/m", "property": "band gap", "method": {"name": "HSE06, without phonons or spin–orbit coupling, but for the values that name the coupling", "program": "dft", "known_error": "In our tests HSE06 closed several narrow gaps, of up to 0.3 eV, and an optical one of 0.75 eV. A zero can also be false where the real crystal has a lower symmetry."}, "notes": ["The calculation keeps the crystal's symmetry, so it could miss a gap that needs orbitals or charges to order, or atoms to pair."], "caution": "The crystal's structure or ground state is in some doubt; see the notes after the results.", "structure": {"cell": {"a": 15.542, "b": 3.969, "c": 7.055, "beta": 117.31}, "sites": [["Ge", "2a", 0, 0, 0], ["Ge", "4i", 0.2523, 0, 0.2259], ["Te", "4i", 0.1224, 0, 0.7858], ["Te", "4i", 0.3742, 0, 0.7051]], "relaxed_in": "r²SCAN+rVV10", "starting_structure": "a calculated one from the Alexandria database"}, "values": {"band_gap_eV": 0.0, "band_gap_with_spin_orbit_eV": 0.0}, "ground_state": {"method": "r²SCAN+rVV10", "program": "dft", "energy_above_hull_meV_per_atom": 65, "band_gap_eV": 0.0, "band_gap_with_spin_orbit_eV": 0.0, "magnetic_order": "none"}, "notes_on_the_results": {"notes": ["When HSE06 is made self-consistent with spin–orbit coupling, there is still no gap.", "The remaining notes are on the crystal's structure and ground state.", "Another structure of this formula, one from Alexandria in space group R-3m, whose strongest bonds, judged by their lengths, form layers, lies 36 meV per atom below the crystal."]}, "run_times": {"this_property": ["HSE06 single point with band energies (7 atoms, 80 k-points, bands at 10 k-points): 23 s on 16 vCPUs (AMD EPYC).", "r²SCAN+SOC single point with band energies (7 atoms, 135 k-points, with a search for the band edges over many further k-points): 65 s on 16 vCPUs (AMD EPYC).", "HSE06+SOC single point with band energies (7 atoms, 80 k-points, bands at 5 k-points): 2.1 min on 32 vCPUs (AMD EPYC).", "r²SCAN single point (7 atoms, 48 k-points): 7 s on 4 vCPUs (AMD EPYC).", "r²SCAN single point (7 atoms, 480 k-points): 10 s on 16 vCPUs (AMD EPYC).", "r²SCAN single point with band energies (7 atoms, 240 k-points, bands at 296 k-points): 10 s on 16 vCPUs (AMD EPYC).", "Together these used 96 vCPU-minutes."]}}